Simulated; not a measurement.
{"property": "XPS core-level shifts at a defect", "host": "tetragonal SrTiO₃", "formula": "SrTiO3", "space_group": "I4/mcm", "defect": "a vacancy of O next to a vacancy of Ti", "symbol": "v_O–v_Ti(-2)", "charge": -2, "series": ["Core-level shifts of the host's atoms around native defects in tetragonal SrTiO₃"], "method": "Every value is calculated by DFT, and not measured, in the plane-wave PAW program VASP 6.6.1. The cell has 130 sites, on a lattice from r²SCAN in our DFT code, with one mean-value k-point, a cutoff of 410 eV and the PAW files O, Sr_sv and Ti_sv. The start is the lowest state of this charge in an earlier search of many sites, shapes and spins, in r²SCAN and HSE06. Its relaxation is in the meta-GGA r²SCAN, as a closed shell. That state's bonds, charges and core levels are used to choose at most three atoms, within 5.5 Å of the defect. On that structure, r²SCAN, the screened hybrid HSE06 and the GGA PBEsol give each one's binding energy as the difference of two total energies (ΔSCF), without and with a whole core hole. Its electron leaves the cell, the valence electrons relax, and the atoms and the other core electrons are held. The hole has no spin, and there is no spin–orbit coupling. Such an energy holds a constant of the PAW file, so only its shift is given, from a reference in the same supercell. Our own code aligns each cell with the perfect one by its far atoms' core levels, and takes out the potential of a charged defect's images, as Kumagai and Oba's point charges (Phys. Rev. B 89, 195205) in the crystal's calculated static permittivity. Bader charges are from critic2, with the smooth valence density summed in the whole density's basins, so they can differ from all-electron ones. The warm-ups start from neutral atoms' density, which in a charged cell draws a harmless warning from VASP's mixer (BRMIX).", "definitions": "A positive shift is to a higher binding energy. It's that between two peaks of one sample, with one Fermi level, in the limit of few defects. A defect that moves the Fermi level also moves all the peaks together, which isn't counted. A charged defect's own potential is counted, with no screening by free carriers or by a nearby defect of the other sign. The initial-state part is from the Kohn–Sham core level in the ground state, and the screening part is the rest, which is negative where the electrons screen the hole better than at the reference. The final state is the one that an SCF with a closed shell reached, and there are no satellites, widths or intensities. Few atoms lie beside a dilute defect, so a shift doesn't show that its peak could be seen. A small v is a vacancy.", "lab_check": "This method missed its lab check, whose mark was a mean miss of 25%. On 36 shifts of a host's atom with one or two known bonds changed, r²SCAN's mean miss was 0.63 eV, or 56% of the measured shifts' mean size (59% in HSE06 and 52% in PBEsol). Of the 34 that were measured at 0.3 eV or more, it gave 33 the right sign and 1 almost no shift, but it gave the smaller shift of Si–H in silicon the wrong sign. All are lines of O, C, Si, Ge or As, so no metal's line was checked, and none was measured at a lone defect in a bulk crystal. They are of the same bond at a surface, at an interface or in a film, where its strain, screening and charge differ. Our shift was too large in 13 of the 14 where our defect was charged (mostly O–H), and too small in 15 of the 22 where it was neutral. On 6 shifts between two forms of a guest, mostly in heavily doped or implanted samples, r²SCAN's mean miss was 2.55 eV (89%), with every sign right. Most of that miss is from two shifts in SiO₂ between forms of opposite charge, which it made about 2.5 times too large.", "known_error": "In our tests in r²SCAN, a cell about twice as large moved 35 shifts at 16 charged defects by a mean 0.02 eV (1.5% of their mean size) and at most 0.08, and 12 shifts at 6 neutral ones by a mean 0.04 eV (6%) and at most 0.15, at a deep defect in silicon. A cutoff of 600 eV with harder PAW files for the light elements moved 20 shifts by a mean 0.01 eV (0.7%). Like atoms' core levels in the perfect cells differ by up to 0.04 eV, and mostly by under 0.01, so a shift of under 0.1 eV means little. Searching 61 defects again, with three times the random moves, found a lower state at 7 of their 183 stable charges (4%).", "lines": [{"line": "Sr 3d", "atom": "Sr15", "which": "the Sr whose bonds the defect changes most, or one of several such, which is on or near a site of its own, 3.1 Å from the nearest part of the defect", "neighbours_in_r²SCAN": "12 O at 2.64 to 3.15 Å", "Bader_charge_in_r²SCAN_e": 1.62, "against": "the line of Sr in the perfect crystal", "shift_eV": {"r²SCAN": 0.12, "HSE06": 0.12, "PBEsol": 0.14}, "agreement_between_methods": "The three methods agree on the sign. They span 0.02 eV, or 16% of their mean size.", "parts_in_r²SCAN_eV": {"initial_state": 0.12, "screening": 0.0}, "alignment_and_images_included_in_r²SCAN_eV": -0.17, "reference_sites_in_r²SCAN": [{"neighbours": "12 O at 2.67 to 2.85 Å", "Bader_charge_e": 1.63}]}, {"line": "O 1s", "atom": "O6", "which": "the O whose bonds the defect changes most, or one of several such, which is on or near a site of its own, 2.1 Å from the nearest part of the defect", "neighbours_in_r²SCAN": "1 Ti at 1.78 Å and 4 Sr at 2.57 to 2.74 Å", "Bader_charge_in_r²SCAN_e": -1.22, "against": "the line of O on the same kind of site in the perfect crystal", "shift_eV": {"r²SCAN": -0.49, "HSE06": -0.53, "PBEsol": -0.45}, "shift_from_the_mean_line_of_all_its_sites_eV": {"r²SCAN": -0.48, "HSE06": -0.52, "PBEsol": -0.44}, "agreement_between_methods": "The three methods agree on the sign. They span 0.08 eV, or 16% of their mean size.", "parts_in_r²SCAN_eV": {"initial_state": -0.5, "screening": 0.01}, "alignment_and_images_included_in_r²SCAN_eV": -0.17, "reference_sites_in_r²SCAN": [{"share": 0.67, "neighbours": "2 Ti at 1.96 Å and 4 Sr at 2.67 to 2.85 Å", "Bader_charge_e": -1.31, "shift_from_the_mean_eV": 0.0}, {"is_this_atom's": true, "share": 0.33, "neighbours": "2 Ti at 1.96 Å and 4 Sr at 2.76 Å", "Bader_charge_e": -1.31, "shift_from_the_mean_eV": 0.01}]}, {"line": "Ti 2p", "atom": "Ti2", "which": "the Ti whose bonds the defect changes most, or one of several such, which is on or near a site of its own, 2.1 Å from the nearest part of the defect", "neighbours_in_r²SCAN": "5 O at 1.78 to 1.95 Å", "Bader_charge_in_r²SCAN_e": 2.18, "against": "the line of Ti in the perfect crystal", "shift_eV": {"r²SCAN": -0.29, "HSE06": -0.36, "PBEsol": -0.27}, "agreement_between_methods": "The three methods agree on the sign. They span 0.09 eV, or 29% of their mean size.", "parts_in_r²SCAN_eV": {"initial_state": -0.42, "screening": 0.13}, "alignment_and_images_included_in_r²SCAN_eV": -0.17, "reference_sites_in_r²SCAN": [{"neighbours": "6 O at 1.96 Å", "Bader_charge_e": 2.29}]}], "structure_in_r²SCAN": {"shape": "A 6-fold site of Ti is empty. A 6-fold site of O is empty. The two empty sites are 1.96 Å apart. The empty site of O is of kind 1 of 2, which has 2 Ti at 1.96 Å and 4 Sr at 2.67 to 2.85 Å in the perfect crystal.", "largest_force_eV_per_Å": 0.03, "triplet_above_the_closed_shell_at_this_structure_and_k_point_eV": 2.7, "nearest_and_most_shifted_atoms": {"columns": "atom, x, y and z (Å from the defect's middle), Bader charge (e), and initial-state shift (eV; O 1s, Sr 3d and Ti 2p) from its own site in the perfect crystal, or for one of the defect's own atoms from its reference", "rows": ["O1 -0.896 -2.113 -0.027 -1.23 -0.47", "Ti2 -2.175 2.132 0.039 +2.18 -0.42", "O3 0.632 -0.668 -2.079 -1.23 -0.49", "O4 1.971 0.882 0.046 -1.22 -0.47", "O5 2.170 -2.187 0.090 -1.24 -0.45", "O6 0.480 -0.662 2.108 -1.22 -0.50", "O7 -0.538 3.132 -0.027 -1.33 +0.13", "O8 -1.862 1.809 1.897 -1.33 +0.03", "O9 -2.043 1.895 -1.883 -1.35 +0.10", "O10 -3.288 0.528 0.040 -1.34 +0.16", "Sr11 0.676 1.990 -1.998 +1.61 -0.06", "Sr12 0.695 1.998 1.989 +1.61 -0.13", "Sr13 -2.065 -0.775 -1.969 +1.62 +0.03", "Sr14 -2.088 -0.798 1.975 +1.61 -0.09", "Sr15 0.632 -3.291 -1.832 +1.62 +0.12", "Sr16 0.640 -3.298 1.832 +1.62 +0.12", "Ti17 -2.092 -3.437 0.009 +2.25 -0.63", "O18 -3.384 3.435 0.142 -1.26 +0.77", "Ti19 3.318 2.046 -0.002 +2.25 -0.62", "Ti20 0.620 -0.736 -3.867 +2.25 -0.62", "Ti21 0.626 -0.709 3.884 +2.24 -0.67", "Ti22 3.414 -3.469 -0.008 +2.25 -0.57"]}, "primitive_cell_Å": ["-5.5178 0.0000 0.0000", "0.0000 -5.5178 0.0000", "2.7589 2.7589 3.9129"], "supercell_matrix": [[-2, 1, 0], [-1, -1, 1], [2, 1, 3]], "nearest_image_Å": 12.3}, "run_times": ["r²SCAN relaxation in VASP, with core levels and a triplet's single point (128 atoms): 1,052 s on 16 vCPUs (AMD EPYC).", "r²SCAN relaxation of the perfect cell in VASP, with core levels and Bader charges (130 atoms): 259 s on 16 vCPUs (AMD EPYC).", "r²SCAN single point in VASP, and its Bader charges in critic2, 2 runs (128 to 130 atoms): 279 to 336 s each on 16 vCPUs (AMD EPYC).", "r²SCAN single points without a core hole and with each, in VASP, from a semilocal warm-up, 4 runs (128 to 130 atoms): 279 to 2,530 s each on 16 vCPUs (AMD EPYC).", "HSE06 single point without a core hole, in VASP, from a semilocal warm-up, 2 runs (128 to 130 atoms): 1,209 to 1,361 s each on 16 vCPUs (AMD EPYC).", "HSE06 single point with a core hole, in VASP, from a semilocal warm-up, 7 runs (128 to 130 atoms): 908 to 1,790 s each on 16 vCPUs (AMD EPYC, Intel Xeon).", "PBEsol single points without a core hole and with each, in VASP, from a semilocal warm-up, 4 runs (128 to 130 atoms): 173 to 695 s each on 16 vCPUs (AMD EPYC).", "PBEsol single point without a core hole, in VASP, from a semilocal warm-up (130 atoms): 203 s on 16 vCPUs (AMD EPYC)."]}